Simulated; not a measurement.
{"formula": "AgTaNbS4", "space_group": "P3m1", "property": "orbital make-up of the electronic states", "method": {"name": "r²SCAN+rVV10, with Löwdin's projections of the states", "program": "our DFT code", "known_error": "In our tests on 61 crystals, our DFT code and VASP agreed within 0.05 eV on a centre and 1 point on a share nine times in ten, but another choice of orbitals often changes a share by 10 to 60% of itself, and typically moves a centre by 0.1 eV, or by 0.3 for an early metal's d and 0.7 for a metal's p."}, "notes": ["Our DFT code projects the states on free atoms' orbitals, made orthogonal by Löwdin's method, and our own script averages over energy, so counts and shares are approximate.", "A shell's centre is the mean energy of the middle 80% of its filled states, over all its element's atoms, and its marks are the means around their 10% and 90% points. Its count includes its share of the bonds, so a formally empty shell has one too.", "Energies are from the Fermi level, and states are counted down to −12 eV, or −17 for Ta 5d, Nb 4d and S 3p. A shell may have gaps between its marks, so its centre is a mean and needn't be a level. Weight in a distant band can pull a mark far out, and the centre too.", "Densities of states are of both spins, and are converged to about 5%, except beside narrow peaks and in dips. Those at the Fermi level are averaged over about 0.1 eV, so beside a steep edge they take in its tail.", "The rest of the states lies in shells that aren't named, such as most elements' outer s, or in no orbital, as between the atoms. Most metals' empty p shells aren't projected on, so their neighbours' counts and shares take in part of that weight.", "These states are calculated without spin–orbit coupling, which would split Ta 5d."], "values": {"filled_shells": {"Ag 4d": {"electrons_per_atom": 9.8, "centre_eV": -4.55, "lower_mark_eV": -6.1, "upper_mark_eV": -2.9}, "Ta 5d": {"electrons_per_atom": 3.9, "centre_eV": null, "lower_mark_eV": null, "upper_mark_eV": -0.3}, "Nb 4d": {"electrons_per_atom": 4.1, "centre_eV": null, "lower_mark_eV": null, "upper_mark_eV": -0.3}, "S 3p": {"electrons_per_atom": 4.5, "centre_eV": -3.83, "lower_mark_eV": -6.3, "upper_mark_eV": -1.8}}, "states_at_the_fermi_level_per_eV_per_atom": 0.36, "mean_states_per_eV_per_atom_in_ranges_from_the_fermi_level": {"−1.5 to 0 eV": 0.33, "−0.3 to 0 eV": 0.53, "0 to 0.3 eV": 0.3, "0 to 1.5 eV": 0.16}, "shares_at_the_fermi_level_percent": {"Ta 5d": 41, "Nb 4d": 34, "S 3p": 19, "Ag 4d": 1, "the rest": 6}, "states_at_the_fermi_level_per_eV_per_atom_of_its_element": {"Ag 4d": 0.021, "Ta 5d": 1.02, "Nb 4d": 0.85, "S 3p": 0.12}}, "structure": {"cell": {"a": 3.359, "c": 13.404}, "sites": [["Ag", "1a", 0, 0, 0], ["Ta", "1b", "1/3", "2/3", 0.2951], ["Nb", "1a", 0, 0, 0.7459], ["S", "1a", 0, 0, 0.1794], ["S", "1a", 0, 0, 0.4073], ["S", "1b", "1/3", "2/3", 0.6331], ["S", "1b", "1/3", "2/3", 0.8635]], "relaxed_in": "r²SCAN+rVV10", "starting_structure": "a calculated one, made by putting other elements into a structure from the Materials Project or the Crystallography Open Database and relaxing it with the learned potential PET-OMat"}, "ground_state": {"method": "r²SCAN+rVV10", "program": "our DFT code", "energy_above_hull_meV_per_atom": 18, "magnetic_order": "none"}, "notes_on_the_results": {"notes": ["Part of Ta 5d lies far down, among the s bands, which pull its lower mark down to −9.8 eV, and can pull its centre too, which comes out at −3.28 eV, so neither is given as a value.", "Part of Nb 4d lies far down, among the s bands, which pull its lower mark down to −9.3 eV, and can pull its centre too, which comes out at −3.11 eV, so neither is given as a value.", "Within 1.5 eV of the Fermi level the density of states, per eV and atom and averaged over about 0.1 eV, is highest (0.88) at −0.35 eV. It stays above half of that from −0.58 to −0.08 eV. Unaveraged, it is under 0.002, as in a gap or a very light band, from about −1.22 to −0.82 eV."]}, "run_times": {"this_property": ["Our DFT code, r²SCAN+rVV10 single point with density of states (7 atoms, 432 k-points, 2,420-point k-mesh for the density of states): 17 s on 16 vCPUs (AMD EPYC)."]}}